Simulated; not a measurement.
{"material": "amorphous Y₀.₆Al₀.₄O₁.₀₉N₀.₂₇ on GaN", "family": "amorphous insulators on GaN and silicon carbide", "design": {"channel": "GaN", "host": "Y", "guest": "Al", "share": 0.4, "nitrogen": 0.2}, "what": "one cell of amorphous Y₀.₆Al₀.₄O₁.₀₉N₀.₂₇", "formula": "Al19Y28N13O51", "method": "Quenched from the melt with the learned potential PET-MAD, which also gave the vibrations, and relaxed with its cell in r²SCAN (our DFT code). The gap with vibrations is from one snapshot, so its difference from the gap at rest is noisy. A gap is at Γ. It passes over one filled level for every 20 anions, and up to as many empty ones that are spread over fewer than ten atoms. The optical permittivity is from r²SCAN in VASP.", "check_against_measurements": {"summary": "Barriers for holes were compared with 18 photoemission values from three groups, mostly of simple oxides on GaN. A change of insulator within one group's values was 0.63 eV off, against 1.03 eV for predicting no change, but among the metal oxides alone it was hardly better than predicting no change. Barriers for electrons failed the same check (1.6 eV off, no better than no change), and oxynitrides, the interface's own dipole and the other properties are unchecked.", "properties": {"barrier for holes": {"bar": "missed, with an error in a change of 0.63 eV, where 0.5 was allowed and predicting no change gives 1.03", "least_change_taken_as_resolved": "0.65 eV"}}, "failed": {"barrier for electrons": "an error in a change of 1.63 eV, against a bar of 0.50 and 1.60 for predicting no change"}}, "known_limit": "Against 12 measured cases on GaN and SiC, ten of this method's conduction edges were within about 0.8 eV, as often high as low. MgO's was about 3 eV too low, and that of an oxide of Al and Ti 1.5 eV too high. So a change in the barrier for electrons between insulators was no better than predicting none.", "caveats": ["By our own rule, a cell is partly crystallised if its cations' strongest Bragg peak is over half a perfect crystal's. Glassy ones have 0.15 to 0.4 of it, and some lie between.", "The hybrid's gaps of these glasses can miss those of real films by about 2 eV either way. Silica's is 9.9 eV against a measured 8.9 (Afanas'ev and Stesmans, 2000), and MgO's barriers on GaN are 2.3 eV for holes and 0.1 for electrons, against a measured 1.2 and 2.8 (Supardan and colleagues, 2019)."], "quench_ps": 13.8, "partly_crystallised": false, "density_g_cm3": 4.174, "optical_permittivity_zz": 3.647, "gap_ev": {"r2scan": 3.192, "hse06": 4.022, "dielectric_dependent_pbe0": 4.943, "dielectric_dependent_pbe0_with_vibrations": 4.938}, "cations": {"Al": {"anions_around": 4.053, "median_bond_angstrom": 1.812}, "Y": {"anions_around": 5.786, "median_bond_angstrom": 2.288}}, "largest_force_left_ev_angstrom": 0.043, "structure_from_learned_potential": {"lattice_angstrom": [[11.667, 0.0, 0.0], [0.0, 11.667, 0.0], [0.0, 0.0, 11.667]], "sites_fractional": [["O", 0.3724, 0.2773, 0.8815], ["Al", 0.7622, 0.6524, 0.9041], ["O", 0.8791, 0.7782, 0.1266], ["N", 0.2471, 0.81, 0.3778], ["Al", 0.8348, 0.8936, 0.7849], ["O", 0.893, 0.1752, 0.4436], ["Al", 0.2222, 0.2381, 0.2641], ["O", 0.3063, 0.2827, 0.1458], ["O", 0.3534, 0.5443, 0.1152], ["Y", 0.0967, 0.4228, 0.3967], ["O", 0.4929, 0.2898, 0.4261], ["Y", 0.2196, 0.5765, 0.9802], ["O", 0.5887, 0.5898, 0.538], ["Y", 0.3218, 0.8172, 0.561], ["O", 0.8156, 0.992, 0.1148], ["O", 0.839, 0.2327, 0.2123], ["O", 0.1542, 0.97, 0.6695], ["Y", 0.9774, 0.7802, 0.9555], ["Al", 0.9521, 0.1605, 0.308], ["O", 0.3219, 0.6324, 0.5907], ["O", 0.3305, 0.3643, 0.6317], ["Al", 0.6387, 0.8734, 0.9244], ["Al", 0.4434, 0.8471, 0.1102], ["Y", 0.5791, 0.9981, 0.6601], ["Y", 0.4284, 0.3906, 0.2433], ["O", 0.4909, 0.7394, 0.2045], ["N", 0.3445, 0.9872, 0.8876], ["O", 0.8924, 0.0257, 0.8734], ["Al", 0.1093, 0.7356, 0.399], ["Y", 0.754, 0.1689, 0.8451], ["O", 0.1713, 0.0912, 0.0738], ["O", 0.5011, 0.8445, 0.5894], ["Y", 0.7489, 0.5314, 0.4581], ["N", 0.7751, 0.8057, 0.8999], ["O", 0.2684, 0.3493, 0.3651], ["Y", 0.21, 0.2554, 0.9823], ["O", 0.5339, 0.4295, 0.9623], ["Y", 0.4315, 0.4964, 0.5372], ["N", 0.8546, 0.1647, 0.6801], ["Y", 0.2866, 0.2267, 0.5167], ["O", 0.1403, 0.4199, 0.9374], ["Y", 0.0154, 0.0926, 0.7428], ["Y", 0.4863, 0.128, 0.9118], ["N", 0.7661, 0.3634, 0.8726], ["O", 0.6172, 0.3518, 0.2011], ["O", 0.6611, 0.1666, 0.0437], ["N", 0.3678, 0.548, 0.8421], ["Y", 0.9786, 0.0699, 0.0506], ["Y", 0.9606, 0.6271, 0.2051], ["O", 0.1241, 0.2198, 0.809], ["O", 0.0847, 0.6699, 0.0649], ["O", 0.4409, 0.1066, 0.5651], ["O", 0.5399, 0.7852, 0.8437], ["Al", 0.2479, 0.9764, 0.0151], ["Y", 0.697, 0.4237, 0.0423], ["O", 0.633, 0.0044, 0.8518], ["O", 0.6829, 0.6152, 0.0335], ["N", 0.29, 0.1163, 0.3465], ["O", 0.1269, 0.9172, 0.9357], ["O", 0.9345, 0.9663, 0.554], ["N", 0.5804, 0.9089, 0.0678], ["O", 0.3174, 0.9255, 0.141], ["Y", 0.9121, 0.3235, 0.5844], ["Al", 0.2105, 0.9164, 0.8025], ["Y", 0.191, 0.9698, 0.2797], ["O", 0.5798, 0.1794, 0.7591], ["Al", 0.6881, 0.2216, 0.1937], ["Y", 0.6897, 0.7495, 0.1952], ["Al", 0.9533, 0.3204, 0.1536], ["N", 0.2913, 0.7919, 0.7599], ["O", 0.6244, 0.0968, 0.248], ["O", 0.5413, 0.4075, 0.7195], ["O", 0.98, 0.4378, 0.7198], ["O", 0.8093, 0.6642, 0.5756], ["O", 0.9005, 0.455, 0.1104], ["Al", 0.8289, 0.084, 0.5465], ["Y", 0.1697, 0.3898, 0.7297], ["Al", 0.6705, 0.0244, 0.1179], ["Y", 0.977, 0.6354, 0.6902], ["O", 0.1246, 0.5994, 0.3234], ["N", 0.0527, 0.7434, 0.543], ["O", 0.9897, 0.7926, 0.3186], ["Y", 0.3281, 0.6614, 0.2693], ["N", 0.9754, 0.827, 0.7591], ["O", 0.6865, 0.5858, 0.7914], ["O", 0.3739, 0.7637, 0.9988], ["O", 0.7835, 0.6306, 0.303], ["O", 0.7696, 0.8752, 0.3156], ["O", 0.7382, 0.8877, 0.6637], ["Al", 0.8935, 0.9026, 0.2274], ["Al", 0.4433, 0.4074, 0.8379], ["Al", 0.2865, 0.6366, 0.7389], ["Y", 0.949, 0.4204, 0.9065], ["N", 0.9993, 0.023, 0.2447], ["O", 0.1472, 0.5872, 0.7669], ["O", 0.9826, 0.2528, 0.0199], ["O", 0.7324, 0.3938, 0.6082], ["N", 0.0611, 0.2781, 0.2629], ["O", 0.6745, 0.0926, 0.5244], ["Al", 0.3982, 0.8328, 0.8644], ["Al", 0.0395, 0.8734, 0.6247], ["O", 0.9194, 0.4505, 0.4426], ["O", 0.9075, 0.6084, 0.8906], ["Al", 0.6889, 0.4376, 0.7541], ["Y", 0.5854, 0.2615, 0.5943], ["Y", 0.4893, 0.6098, 0.9843], ["Y", 0.6332, 0.7181, 0.6613], ["Y", 0.488, 0.1043, 0.384], ["Y", 0.8613, 0.8073, 0.4657], ["O", 0.4195, 0.5357, 0.3564], ["O", 0.1102, 0.3091, 0.5557]]}, "structure_after_r2scan": {"lattice_angstrom": [[11.32, 0.127, -0.147], [0.127, 11.902, -0.253], [-0.147, -0.253, 11.82]], "sites_fractional": [["O", 0.3836, 0.2812, 0.9033], ["Al", 0.7708, 0.6554, 0.9106], ["O", 0.8692, 0.7752, 0.1341], ["N", 0.2412, 0.8102, 0.3776], ["Al", 0.8331, 0.8919, 0.789], ["O", 0.9004, 0.174, 0.4468], ["Al", 0.2352, 0.2529, 0.2804], ["O", 0.2989, 0.2902, 0.1525], ["O", 0.3398, 0.5621, 0.0887], ["Y", 0.0909, 0.4318, 0.4099], ["O", 0.5262, 0.3085, 0.4398], ["Y", 0.2082, 0.602, 0.9584], ["O", 0.5699, 0.5694, 0.5405], ["Y", 0.3179, 0.8033, 0.5585], ["O", 0.8215, 0.9833, 0.1179], ["O", 0.8519, 0.226, 0.2002], ["O", 0.1397, 0.9514, 0.667], ["Y", 0.97, 0.7925, 0.9794], ["Al", 0.9631, 0.1636, 0.3143], ["O", 0.3166, 0.6165, 0.5768], ["O", 0.3563, 0.3548, 0.6262], ["Al", 0.6374, 0.8722, 0.921], ["Al", 0.4333, 0.8576, 0.0991], ["Y", 0.5851, 0.9979, 0.6508], ["Y", 0.4336, 0.4167, 0.1691], ["O", 0.4753, 0.7501, 0.1921], ["N", 0.3659, 0.9894, 0.8953], ["O", 0.8993, 0.0233, 0.8851], ["Al", 0.1018, 0.7379, 0.4003], ["Y", 0.7626, 0.1669, 0.8389], ["O", 0.1458, 0.0878, 0.0069], ["O", 0.4983, 0.8398, 0.5931], ["Y", 0.7334, 0.5151, 0.461], ["N", 0.7802, 0.8042, 0.8997], ["O", 0.2712, 0.3568, 0.3916], ["Y", 0.2061, 0.2606, 0.9814], ["O", 0.5239, 0.4474, 0.0013], ["Y", 0.4123, 0.477, 0.4829], ["N", 0.8789, 0.1471, 0.6839], ["Y", 0.276, 0.217, 0.5242], ["O", 0.1536, 0.4316, 0.933], ["Y", 0.0415, 0.0864, 0.773], ["Y", 0.4964, 0.1214, 0.9121], ["N", 0.7753, 0.3595, 0.8898], ["O", 0.6285, 0.3526, 0.19], ["O", 0.6689, 0.1525, 0.0387], ["N", 0.3688, 0.5447, 0.8372], ["Y", 0.962, 0.0907, 0.0653], ["Y", 0.9611, 0.6314, 0.2051], ["O", 0.1355, 0.236, 0.7997], ["O", 0.0957, 0.6846, 0.0874], ["O", 0.4439, 0.1193, 0.5654], ["O", 0.5361, 0.7794, 0.843], ["Al", 0.2442, 0.9731, 0.9921], ["Y", 0.7108, 0.4386, 0.0521], ["O", 0.646, 0.9956, 0.8464], ["O", 0.6869, 0.6241, 0.0333], ["N", 0.2974, 0.1265, 0.3502], ["O", 0.1389, 0.8771, 0.9299], ["O", 0.9155, 0.9493, 0.529], ["N", 0.5815, 0.9051, 0.0658], ["O", 0.3037, 0.939, 0.1303], ["Y", 0.9153, 0.3159, 0.5971], ["Al", 0.1462, 0.8472, 0.7821], ["Y", 0.2026, 0.9734, 0.287], ["O", 0.5869, 0.1682, 0.7589], ["Al", 0.6937, 0.2206, 0.1793], ["Y", 0.6788, 0.7529, 0.1981], ["Al", 0.9637, 0.3272, 0.1634], ["N", 0.2865, 0.779, 0.7503], ["O", 0.6312, 0.1059, 0.2418], ["O", 0.5559, 0.4005, 0.7703], ["O", 0.9768, 0.4415, 0.7297], ["O", 0.794, 0.6526, 0.5738], ["O", 0.904, 0.4591, 0.1292], ["Al", 0.8368, 0.0802, 0.5416], ["Y", 0.1838, 0.3975, 0.7321], ["Al", 0.6725, 0.0185, 0.12], ["Y", 0.9664, 0.6308, 0.6834], ["O", 0.1162, 0.5995, 0.3269], ["N", 0.0371, 0.7332, 0.5385], ["O", 0.9803, 0.7956, 0.3206], ["Y", 0.3073, 0.6686, 0.245], ["N", 0.9821, 0.8233, 0.7564], ["O", 0.7043, 0.5836, 0.7939], ["O", 0.3636, 0.7723, 0.9863], ["O", 0.7715, 0.6391, 0.3208], ["O", 0.7581, 0.8817, 0.3104], ["O", 0.738, 0.872, 0.6661], ["Al", 0.894, 0.9047, 0.2358], ["Al", 0.4465, 0.4101, 0.8685], ["Al", 0.2948, 0.6262, 0.7246], ["Y", 0.9598, 0.4252, 0.9119], ["N", 0.0085, 0.025, 0.2478], ["O", 0.1476, 0.5896, 0.7552], ["O", 0.0009, 0.2712, 0.0276], ["O", 0.7311, 0.3852, 0.627], ["N", 0.0669, 0.2821, 0.2765], ["O", 0.6795, 0.0814, 0.5183], ["Al", 0.389, 0.8408, 0.8539], ["Al", 0.0168, 0.8708, 0.6085], ["O", 0.9111, 0.4417, 0.4615], ["O", 0.9223, 0.6127, 0.916], ["Al", 0.7041, 0.4346, 0.7695], ["Y", 0.5486, 0.2835, 0.6257], ["Y", 0.4889, 0.6298, 0.9714], ["Y", 0.6242, 0.7064, 0.662], ["Y", 0.5189, 0.133, 0.3944], ["Y", 0.8358, 0.7867, 0.4533], ["O", 0.4123, 0.5354, 0.3108], ["O", 0.1131, 0.3256, 0.5643]]}, "run_times": ["r²SCAN and HSE06 on the channel's crystal in our DFT code (4 atoms): 11 s on 16 vCPUs (Intel Xeon).", "melt, quench and vibrations of the glass with PET-MAD, 6 runs (111 atoms): 3,149 to 3,688 s each on 4 vCPUs (AMD EPYC).", "r²SCAN relaxation of the glass in our DFT code, 6 runs (111 atoms): 101 to 685 s each on 16 vCPUs (AMD EPYC, Intel Xeon).", "levels of the glass in our DFT code, once with HSE06 and twice with dielectric-dependent PBE0, 6 runs (111 atoms): 219 to 407 s each on 16 vCPUs (AMD EPYC, Intel Xeon).", "melt and quench of the insulator on the channel with PET-MAD, 10 runs (294 atoms): 663 to 2,223 s each on 16 vCPUs (AMD EPYC, Intel Xeon).", "r²SCAN relaxation of the stack in our DFT code, 10 runs (384 atoms): 368 to 1,001 s each on 16 vCPUs (AMD EPYC, Intel Xeon)."]}